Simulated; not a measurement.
{"reaction": "[Au(H₂O)₄]³⁺ + C₂H₃N₃ ⇌ [Au(C₂H₃N₃)(H₂O)₃]³⁺ + H₂O", "what": "Binding of C₂H₃N₃, to give Au(III) with 1 × 1,2,4-triazole, at a net charge of +3", "ligand": {"name": "1,2,4-triazole", "as_a_neutral_molecule": "C₂H₃N₃", "SMILES_without_its_movable_protons,_and_with_its_donors_numbered": "c1[n:3]c[n-:1][n:2]1"}, "about": "An equilibrium in water at 25 °C and infinite dilution, of the sort that decides what wet etches, cleans and polishes dissolve and keep in solution. A complex here has one central atom, and is given in its lowest form found, with whatever number of bound waters that has. Ions and ligands are crossed to fill series, so many of these species would really precipitate, polymerise or react further, or form too slowly to be seen, and none of that is considered.", "series": ["Binding of C₂H₃N₃, to give M(III) with 1 × 1,2,4-triazole, at a net charge of +3", "Binding of L, with a charge of 0, to give Au(III) with 1 × L, at a net charge of +3", "Binding of C₂H₃N₃, to give Au(III) with n × 1,2,4-triazole, at a net charge of +3"], "method": {"solvent": "There are two models of the water, both inside a continuum. The fuller one gives each solute 12 explicit outer waters, beyond any that are bound to its centre. The other has no outer waters. The continuum has no hydrogen bonds, and hydrates small or highly charged ions too weakly, so without outer waters a reaction that neutralises charge is often too favourable by many powers of ten.", "structures": "The learned potential OrbMol-v2, with a cheap continuum and corrections from DFT, searched the number of bound waters, the donors, the protons' places, the shape and the conformation. The lowest forms were then relaxed in B3LYP-D4 by PySCF, in C-PCM water with SMD's radii, with def2-SVP on H to F, def2-TZVP on heavier atoms (less the main groups' f functions), and diffuse functions on N, chalcogens and halogens. They were ranked by their free energy in ωB97M-V, the main method, less 8 kJ/mol for each bound water, which is our estimate of its gain from outer waters. The lowest was given outer waters, as were any close second and any likely form with one or two more bound waters, which may last only among outer ones. The lowest of those was then taken, by that method and the potential's vibrations, or by DFT's own where those were in doubt. It's used in every method. The model with no outer waters uses the form from which that cluster was begun, which needn't be its own lowest. Except under its clusters, a species is described below as it is with no outer waters.", "outer_waters": "The learned potential searched about 250 arrangements of the outer waters on that form, and B3LYP-D4 relaxed the whole of the likeliest cluster in which the solute keeps its protons and ligands. Its vibrations are from one-sided differences of DFT's forces, less the potential's estimate of their anharmonic error. A solute X has the chemical potential of X(H₂O)₁₂, less that of (H₂O)₁₂ at a twelfth of the liquid's concentration. One minimum so stands for the liquid's many arrangements. Bound waters may come off as it relaxes, which leaves more than 12 outer ones, and those further ones are subtracted at water's own chemical potential. The solute's conformation isn't searched again among the waters, so it may keep an inner hydrogen bond that they would really open. A free ligand, or an ion with only water's ligands, usually has the mean of two or three independent searches. Any CCSD(T) value with outer waters is ωB97M-V's, plus what CCSD(T) changes in the reaction without them, in which each proton is for this counted as H₃O⁺ less H₂O. There is none if a species has another form among the waters.", "free_energies": "All methods share the terms for nuclear motion: a rigid rotor with B3LYP-D4's unscaled harmonic vibrations, from differences of its forces, with Grimme's free-rotor entropy for modes under about 100 cm⁻¹. Small imaginary wavenumbers, which waters' nearly free turns often give, count as real. The terms include the spin's multiplicity and the symmetry number, which for a complex and its clusters is that of its donors on the nearest ideal polyhedron, halved if it's chiral and its ligand isn't. A linear complex has the whole molecule's, if that is larger. Other forms, conformers and orbital degeneracy aren't counted. Solutes are at 1 mol/L, and water is the pure liquid.", "energies": "Final energies are single points by PySCF, in the def2-TZVPD basis with density fitting, in SMD's continuum of water at 25 °C, with SMD18's radii for Br and I and at least 2 Å for each metal. Elements past Kr have def2's scalar-relativistic core potentials, and there is no other relativity, no spin–orbit coupling and no counterpoise correction. The second continuum is C-PCM, with 1.2 times the van der Waals radii (1.32 Å for H, and at least 2.4 Å for metals) and no surface tensions. The values in a vacuum are on the same structures. There most ions with two or more negative charges don't bind their last electrons, which only the basis holds in. CCSD(T) is a composite estimate of its basis limit in a vacuum, with ωB97M-V's solvation energy added: Hartree–Fock in quadruple zeta, MP2's correlation extrapolated from triple and quadruple zeta (both by PySCF), and Psi4's DLPNO-CCSD(T) less its local MP2 in triple zeta, with its normal cut-offs, but for a tight one on pairs and looser ones on triples. The bases are jun-cc-pV(n+d)Z for H, B to F and Al to Cl, cc-pwCVnZ for the d block, and aug-cc-pwCVnZ less its highest diffuse shell for the heavier p block, with core potentials from Cu on. The d block's outer cores and the heavier p block's d shells are correlated, and other cores are frozen. On 14 small reactions of ours, the local approximation was 0.014 eV (0.6% of their mean size) from canonical CCSD(T) on average, and at most 0.04 eV (3%), and bound every complex a little too weakly.", "water": "With outer waters, a water molecule's chemical potential is the step from (H₂O)₁₂ to (H₂O)₁₃, by the means of about 16 searches of each. Without them, it's that of one molecule in the continuum, at 55.34 mol/L.", "properties": "Charges, spins and Wiberg's bond orders are of ωB97M-V's orbitals in SMD, in intrinsic atomic orbitals that are built on the free atoms' Hartree–Fock orbitals. The frontier levels are that calculation's too, where the lowest empty one is often a diffuse state, and the dipole is about the centre of mass.", "tests": "Of 464 species that were searched again with twice the starts, 13 came out over 14 kJ/mol lower with outer waters, which is 2.5 powers of ten in a constant, and 13 as much higher. The largest fall was 25 kJ/mol. Of 925 searches of outer waters on ions that had several, 1 ended over 25 kJ/mol above their middle one, or the lower of two. Such a stray is left out, but wouldn't be noticed in a complex with a ligand, which nearly always has only one. In 189 reactions with no outer waters, ωB97M-V/def2-QZVPPD was 2.9 kJ/mol from the main method on average (4.2% of their free energies' mean size). In 189 reactions with no outer waters, ωB97M-V by Psi4 was 0.9 kJ/mol from the main method on average (1.3% of their free energies' mean size).", "runs": "The runs below include those on rival forms, whose warnings needn't apply to the forms that are used."}, "results": [{"model": "with 12 outer waters", "equation": "[Au(H₂O)₄]³⁺ + C₂H₃N₃ ⇌ [Au(C₂H₃N₃)(H₂O)₃]³⁺ + H₂O", "known_error": "Against 553 binding constants that were measured, or follow from measured constants, ωB97M-V's values with 12 outer waters were 2.5 powers of ten off on average (50% of their mean size), with a mean error of +1.8. The other methods' average misses were: PBE0-D3(BJ) 3.3, r²SCAN-D4 2.9, CCSD(T) 2.5 (on 131). Between like-charged cases that differ only in the ion or the ligand, the 2741 changes were off by 67% of their measured mean size, and 92% of the 1754 of a power of ten or more had the right sign. Within one oxidation state, the 2708 changes were off by 67% of their measured mean size, and 92% of the 1736 of a power of ten or more had the right sign. The check of ωB97M-V, whose marks were 2 powers of ten, 50% and 85%, was missed. For the 270 with a ligand that we class, like this one, as binding by one donor, the mean error was +0.3, with a standard deviation of 1.9. Too few have this case's charges or this ion or this ligand to give an error for those.", "scatter": "Independent searches of one solute's outer waters scatter by about 6 kJ/mol, which here is a standard deviation of about 1.3 in the value.", "log₁₀ K of binding": {"ωB97M-V": 8.9, "PBE0-D3(BJ)": 8.8, "r²SCAN-D4": 8.0, "CCSD(T)": 10.3}, "agreement": "The 4 methods agree in sign, and span 2.3, or 26% of ωB97M-V's value. They share the structures and the model of the water, whose errors aren't in that spread."}, {"model": "with no outer waters", "equation": "[Au(H₂O)₄]³⁺ + C₂H₃N₃ ⇌ [Au(C₂H₃N₃)(H₂O)₃]³⁺ + H₂O", "known_error": "Against 553 binding constants that were measured, or follow from measured constants, ωB97M-V's values with no outer waters were 9.3 powers of ten off on average (185% of their mean size), with a mean error of +9.3. The other methods' average misses were: PBE0-D3(BJ) 10.0, r²SCAN-D4 10.1, LC-ωPBE-D3(BJ) 10.4, CCSD(T) 9.1 (on 188). Between like-charged cases that differ only in the ion or the ligand, the 2741 changes were off by 121% of their measured mean size, and 93% of the 1754 of a power of ten or more had the right sign. Within one oxidation state, the 2708 changes were off by 120% of their measured mean size, and 93% of the 1736 of a power of ten or more had the right sign. The check of ωB97M-V, whose marks were 2 powers of ten, 50% and 85%, was missed. For the 270 with a ligand that we class, like this one, as binding by one donor, the mean error was +6.9, with a standard deviation of 5.1. Too few have this case's charges or this ion or this ligand to give an error for those.", "log₁₀ K of binding": {"ωB97M-V": 15.7, "PBE0-D3(BJ)": 17.0, "r²SCAN-D4": 16.0, "LC-ωPBE-D3(BJ)": 17.5, "CCSD(T)": 17.1}, "agreement": "The 5 methods agree in sign, and span 1.8, or 11% of ωB97M-V's value. They share the structures and the model of the water, whose errors aren't in that spread.", "in_another_continuum": {"ωB97M-V in C-PCM": 24.0}}], "free_energy's_parts_kJ_per_mol": {"ωB97M-V energy in a vacuum": -403.6, "ωB97M-V SMD solvation": 301.5, "B3LYP-D4 nuclear motion, with spin and symmetry": 12.4, "total with no outer waters": -89.7, "ωB97M-V change to the model with outer waters": 38.9, "total with 12 outer waters": -50.9}, "species": [{"species": "[Au(H₂O)₄]³⁺", "spin": "singlet", "spins_tried": ["singlet"], "coordination_number": 4, "shape": "square planar", "bonds_to_the_centre": [{"donor": "H₂O", "B3LYP-D4_lengths_Å": [2.005, 2.006, 2.009, 2.01], "ωB97M-V_bond_orders": [0.42, 0.42, 0.41, 0.41]}], "ωB97M-V_charges_e": {"Au": 1.64, "H₂O, on average": 0.34}, "most_positive_proton": {"on": "O", "ωB97M-V_charge_e": 0.486, "B3LYP-D4_bond_length_Å": 0.983}, "ωB97M-V_levels_eV": {"highest filled": -14.018, "lowest empty": -3.319}, "ωB97M-V_dipole_D": 3.9, "ωB97M-V_SMD_solvation_energy_kJ_per_mol": -2178.4, "CCSD_T1_diagnostic": 0.0157, "B3LYP-D4_zero_point_energy_kJ_per_mol": 276.8, "B3LYP-D4_symmetric_stretch_of_the_bonds_to_the_centre_cm⁻¹": 516, "symmetry_number": 8, "searched": {"relaxations by the learned potential": 264, "constitutions ranked by DFT": 4, "forms that DFT began to relax": 7}, "its_clusters_with_outer_waters": [{"hydrogen_bonds_given_to_the_outer_waters": 8, "hydrogen_bonds_taken_from_them": 1, "ωB97M-V_charge_on_them_e": 1.13, "B3LYP-D4_bonds_to_the_centre_Å": {"H₂O": [1.992, 2.002, 2.002, 2.007]}, "ωB97M-V_chemical_potential_less_that_with_no_outer_waters_kJ_per_mol": -177.4}, {"hydrogen_bonds_given_to_the_outer_waters": 8, "hydrogen_bonds_taken_from_them": 0, "ωB97M-V_charge_on_them_e": 1.13, "B3LYP-D4_bonds_to_the_centre_Å": {"H₂O": [1.994, 1.999, 1.999, 2.001]}, "ωB97M-V_chemical_potential_less_that_with_no_outer_waters_kJ_per_mol": -181.1}, {"hydrogen_bonds_given_to_the_outer_waters": 8, "hydrogen_bonds_taken_from_them": 1, "ωB97M-V_charge_on_them_e": 1.11, "B3LYP-D4_bonds_to_the_centre_Å": {"H₂O": [1.993, 2.0, 2.009, 2.01]}, "ωB97M-V_chemical_potential_less_that_with_no_outer_waters_kJ_per_mol": -176.1}]}, {"species": "C₂H₃N₃", "spin": "singlet", "the_ligands'_movable_protons_are_on": {"ring N (like atom 1)": 1}, "most_positive_proton": {"on": "N", "ωB97M-V_charge_e": 0.378, "B3LYP-D4_bond_length_Å": 1.02}, "ωB97M-V_most_negative_donor's_charge_e": -0.51, "ωB97M-V_levels_eV": {"highest filled": -10.079, "lowest empty": 1.347}, "ωB97M-V_dipole_D": 4.02, "ωB97M-V_SMD_solvation_energy_kJ_per_mol": -46.5, "CCSD_T1_diagnostic": 0.0138, "B3LYP-D4_zero_point_energy_kJ_per_mol": 157.5, "symmetry_number": 1, "searched": {"relaxations by the learned potential": 132, "constitutions ranked by DFT": 2, "forms that DFT began to relax": 2}, "its_clusters_with_outer_waters": [{"hydrogen_bonds_given_to_the_outer_waters": 1, "hydrogen_bonds_taken_from_them": 3, "ωB97M-V_charge_on_them_e": -0.1, "ωB97M-V_chemical_potential_less_that_with_no_outer_waters_kJ_per_mol": 20.5}, {"hydrogen_bonds_given_to_the_outer_waters": 1, "hydrogen_bonds_taken_from_them": 3, "ωB97M-V_charge_on_them_e": -0.1, "ωB97M-V_chemical_potential_less_that_with_no_outer_waters_kJ_per_mol": 21.4}, {"hydrogen_bonds_given_to_the_outer_waters": 1, "hydrogen_bonds_taken_from_them": 2, "ωB97M-V_charge_on_them_e": -0.1, "ωB97M-V_chemical_potential_less_that_with_no_outer_waters_kJ_per_mol": 20.8}]}, {"species": "[Au(C₂H₃N₃)(H₂O)₃]³⁺", "spin": "singlet", "spins_tried": ["singlet"], "coordination_number": 4, "shape": "square planar", "opposite_each_other": ["H₂O and H₂O", "H₂O and ring N (like atom 1) of C₂H₃N₃"], "bonds_to_the_centre": [{"donor": "ring N (like atom 1) of C₂H₃N₃", "B3LYP-D4_lengths_Å": [1.986], "ωB97M-V_bond_orders": [0.51]}, {"donor": "H₂O", "B3LYP-D4_lengths_Å": [2.008, 2.017, 2.035], "ωB97M-V_bond_orders": [0.42, 0.39, 0.33]}], "ωB97M-V_charges_e": {"Au": 1.57, "C₂H₃N₃": 0.53, "H₂O, on average": 0.3}, "the_ligands'_movable_protons_are_on": {"ring N (like atom 3)": 1}, "most_positive_proton": {"on": "O", "ωB97M-V_charge_e": 0.483, "B3LYP-D4_bond_length_Å": 0.982}, "ωB97M-V_levels_eV": {"highest filled": -11.612, "lowest empty": -2.846}, "ωB97M-V_dipole_D": 6.09, "ωB97M-V_SMD_solvation_energy_kJ_per_mol": -1892.6, "CCSD_T1_diagnostic": 0.016, "B3LYP-D4_zero_point_energy_kJ_per_mol": 370.7, "symmetry_number": 2, "searched": {"relaxations by the learned potential": 176, "constitutions ranked by DFT": 9, "forms that DFT began to relax": 9}, "other_forms": [{"form": "[Au(C₂H₄N₃)(OH)(H₂O)₂]³⁺", "spin": "singlet", "shape": "square planar", "donors": {"ring N (like atom 1) of C₂H₄N₃": 1, "H₂O": 2, "OH": 1}, "the_ligands'_movable_protons_are_on": {"ring N (like atom 3)": 1, "ring N (like atom 1)": 1}, "free_energy_above_it_with_no_outer_waters_kJ_per_mol": {"ωB97M-V": -6.8, "PBE0-D3(BJ)": -7.0, "r²SCAN-D4": -8.0, "LC-ωPBE-D3(BJ)": -8.2}}], "B3LYP-D4_harmonic_wavenumbers_cm⁻¹": "61 72 104 135 184 187 218 236 248 306 315 382 497 510 543 624 672 724 726 766 854 893 912 918 959 978 993 1045 1094 1124 1200 1242 1367 1453 1543 1570 1580 1582 1594 3201 3292 3297 3543 3611 3625 3632 3678 3693", "B3LYP-D4_atoms_Å": "Au 0.000 0.000 0.000; C 1.789 -3.580 0.005; N 0.678 -3.980 -0.677; C -0.122 -2.913 -0.814; N 0.506 -1.908 -0.222; N 1.695 -2.307 0.290; H 2.621 -4.233 0.266; H -1.091 -2.883 -1.310; O 1.789 0.264 0.873; O -0.434 1.961 0.331; O -1.754 -0.338 -0.938; H -1.873 0.247 -1.717; H 0.075 2.556 -0.259; H 2.203 -0.648 0.936; H 0.481 -4.922 -1.025; H -2.521 -0.188 -0.344; H -1.381 2.170 0.189; H 1.709 0.629 1.782", "forms_compared_with_outer_waters": {"about": "Each is from its own search, and as DFT left it. Their free energies are by ωB97M-V and the learned potential's vibrations, and are unsure by about 10 kJ/mol. ", "forms": [{"form": "[Au(C₂H₃N₃)(H₂O)₃]³⁺", "spin": "singlet", "shape": "square planar", "donors": {"ring N (like atom 1) of C₂H₃N₃": 1, "H₂O": 3}, "the_ligands'_movable_protons_are_on": {"ring N (like atom 3)": 1}, "free_energy_kJ_per_mol": 0}, {"form": "[Au(C₂H₄N₃)(OH)(H₂O)₂]³⁺", "spin": "singlet", "shape": "square planar", "donors": {"ring N (like atom 1) of C₂H₄N₃": 1, "H₂O": 2, "OH": 1}, "the_ligands'_movable_protons_are_on": {"ring N (like atom 3)": 1, "ring N (like atom 1)": 1}, "free_energy_kJ_per_mol": 31}]}, "its_clusters_with_outer_waters": [{"hydrogen_bonds_given_to_the_outer_waters": 7, "hydrogen_bonds_taken_from_them": 1, "ωB97M-V_charge_on_them_e": 0.91, "B3LYP-D4_bonds_to_the_centre_Å": {"ring N (like atom 1) of C₂H₃N₃": [1.997], "H₂O": [2.001, 2.005, 2.007]}, "ωB97M-V_chemical_potential_less_that_with_no_outer_waters_kJ_per_mol": -127.4}], "the_first_cluster's_B3LYP-D4_atoms_Å": "Au 0.000 0.000 0.000; C 0.654 -3.981 -0.119; N 1.047 -3.720 -1.396; C 0.902 -2.400 -1.580; N 0.439 -1.897 -0.446; N 0.279 -2.874 0.479; H 0.654 -4.971 0.332; H 1.124 -1.846 -2.489; O 1.742 0.120 0.985; O -0.434 1.879 0.556; O -1.745 -0.244 -0.948; H -2.036 0.595 -1.499; H 0.132 2.551 0.036; H 1.493 0.161 1.990; H 1.400 -4.417 -2.109; H -2.440 -0.447 -0.221; H -1.431 2.163 0.430; H 2.295 0.954 0.707; O 1.008 3.491 -0.844; H 0.895 4.437 -0.663; H 0.659 3.330 -1.763; O 0.075 0.559 -4.505; H 0.431 -0.160 -3.961; H -0.884 0.362 -4.597; O -1.115 -1.685 2.726; H -1.882 -1.340 2.220; H -0.640 -2.249 2.079; O 3.112 2.099 0.188; H 3.522 2.606 0.906; H 2.451 2.706 -0.226; O 0.913 0.002 3.384; H 0.105 -0.554 3.211; H 0.583 0.845 3.730; O -2.730 0.304 -4.697; H -3.143 -0.574 -4.648; H -3.100 0.711 -5.497; O 1.952 -5.556 -3.182; H 1.378 -5.664 -3.958; H 2.827 -5.349 -3.547; O -3.267 -0.827 1.032; H -3.788 -0.062 1.385; H -3.905 -1.543 0.886; O -4.530 1.406 1.942; H -4.415 1.602 2.886; H -5.481 1.503 1.774; O -2.487 1.719 -2.350; H -2.749 1.275 -3.190; H -1.689 2.253 -2.595; O -2.793 2.725 0.242; H -3.019 2.454 -0.670; H -3.448 2.284 0.832; O -0.150 2.902 -3.178; H -0.222 3.608 -3.838; H 0.060 2.072 -3.685"}], "run_times": ["a search by a learned potential (OrbMol-v2, with a cheap continuum), with single points by B3LYP-D4 in C-PCM water in PySCF, 3 runs (3 to 13 atoms): 18 to 87 s each on 8 vCPUs (AMD EPYC, Intel Xeon).", "relaxation of the likeliest forms by B3LYP-D4 in C-PCM water, in PySCF, 3 runs (3 to 13 atoms): 17 to 356 s each on 4 vCPUs (AMD EPYC).", "a search by a learned potential (OrbMol-v2, with a cheap continuum), with single points and forces by B3LYP-D4 in C-PCM water in PySCF, 2 runs (16 to 21 atoms): 75 to 345 s each on 8 vCPUs (AMD EPYC, Intel Xeon).", "relaxation of the likeliest forms by B3LYP-D4 in C-PCM water, in PySCF, 2 runs (16 to 18 atoms): 182 to 523 s each on 8 vCPUs (AMD EPYC).", "vibrations by B3LYP-D4 in C-PCM water, in PySCF, 3 runs (3 to 13 atoms): 5 to 308 s each on 4 vCPUs (AMD EPYC).", "def2-TZVPD single points in PySCF, in four functionals in SMD water, and in ωB97M-V also in C-PCM and a vacuum, 9 runs (3 to 18 atoms): 11 to 506 s each on 4 vCPUs (AMD EPYC).", "a search of outer waters by a learned potential (OrbMol-v2, with a cheap continuum), 8 runs (44 to 54 atoms): 633 to 1,547 s each on 32 vCPUs (AMD EPYC, Intel Xeon).", "relaxation with outer waters by B3LYP-D4 in C-PCM water, in PySCF, 8 runs (44 to 54 atoms): 395 to 956 s each on 16 vCPUs (AMD EPYC).", "vibrations with outer waters by B3LYP-D4 in C-PCM water, in PySCF, 11 runs (44 to 54 atoms): 932 to 1,703 s each on 32 vCPUs (AMD EPYC, Intel Xeon).", "def2-TZVPD single points in PySCF, in three functionals in SMD water, 8 runs (44 to 54 atoms): 509 to 1,435 s each on 16 vCPUs (AMD EPYC).", "vibrations by B3LYP-D4 in C-PCM water, in PySCF, 2 runs (18 atoms): 253 to 270 s each on 16 vCPUs (AMD EPYC)."]}